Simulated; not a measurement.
{"formula": "Sr6SeS5", "space_group": "C2/m", "property": "point defect", "of": {"defect": "La on Sr's site", "site": ["Sr", "4i", 0.2543, 0, 0.7466]}, "method": {"name": "r²SCAN+rVV10 supercell at one k-point, searched from several starting structures in PBEsol, corrected for its size, and set against HSE06's band edges", "program": "VASP 6.6.1, with our DFT code for the band edges and the permittivity, and pydefect 0.10.1 for the correction"}, "notes": ["The remaining notes are on the crystal's structure and ground state.", "The gap in r²SCAN+rVV10 is typically 20 to 30% too narrow, by our tests."], "caution": "Some of these results are doubtful; see the notes after them.", "values": {"host_band_gap_eV": 3.35, "stable_charges": [1, 0], "transition_levels": [{"charges": "+1/0", "above_valence_band_eV": 3.3, "below_conduction_band_eV": 0.05, "kind": "shallow donor"}], "formation_energy_with_fermi_level_at_valence_band_top_eV": {"+1": -2.62, "0": 0.68}, "formation_energy_with_fermi_level_in_mid_gap_eV": -0.94, "growth_for_these_energies": {"favours_the_defect": "most", "chemical_potentials_from_elements_at_0_K_eV": {"La": 0.0, "Sr": -0.05}, "in_equilibrium_with": ["solid SrS from the Materials Project", "solid LaS from the Materials Project"]}}, "structure": {"cell": {"a": 7.416, "b": 12.844, "c": 7.414, "beta": 109.48}, "sites": [["Sr", "4i", 0.2543, 0, 0.7466], ["Sr", "8j", 0.2464, 0.3306, 0.7477], ["Se", "2a", 0, 0, 0], ["S", "2d", 0, 0.5, 0.5], ["S", "4g", 0, 0.3333, 0], ["S", "4h", 0, 0.1659, 0.5]], "relaxed_in": "r²SCAN+rVV10", "starting_structure": "a calculated one from the Alexandria database"}, "ground_state": {"method": "r²SCAN+rVV10", "program": "our DFT code", "energy_above_hull_meV_per_atom": 4, "magnetic_order": "none"}, "notes_on_the_results": {"notes": ["Charges from +1 to −3 were calculated, in a supercell of 48 atoms whose images lie 11.3 Å apart. There, at one mean-value k-point, away from Γ, VASP relaxed 21 defect structures with PBEsol, and then, with r²SCAN+rVV10, the best at each charge that the defect held. A relaxation stops, often at its first step in the second functional, once it is predicted to gain under 4 meV more in the first or 8 meV in the second, and that gain is counted. One that runs out of steps may have up to 50 meV left. The size correction (after Kumagai and Oba) uses a static permittivity of 10.3. Of two sites it is on the one that is lowest at a charge of +1, by 0.01 eV in PBEsol. Its other charges were started only there, and on another site its levels may differ.", "Aligned by the mean electrostatic potential, HSE06's valence-band top lies 0.38 eV below r²SCAN+rVV10's, and its conduction-band bottom 0.21 eV above r²SCAN+rVV10's, whose gap is 2.76 eV with the supercell's settings. Unless it is said below, a deep level stays put while those edges move, so its depth changes by that edge's shift.", "The level (+1/0) is shallow: no deeper state of its electron was found by a search that began in PBEsol, and a hydrogen-like model with a calculated band mass of 0.41 free-electron masses binds it by roughly 0.052 eV.", "At a charge of +1, it has 5 S at 2.89 to 2.93 Å and 1 Se at 3.01 Å, where Sr had 5 S at 2.98 to 3.02 Å and 1 Se at 3.07 Å.", "These energies put the crystal 4 meV per atom above its competing phases of other formulas, which is within the functional's error, so it is taken as level with them, which narrows the chemical potentials' range or fixes them.", "Where La has a partly filled d or f shell, its levels are less sure, since r²SCAN misplaces such a shell. At a charge of −1 the extra electrons spread widely from each of the search's usual starting structures that settled in PBEsol, whose conduction band lies too low. So four distorted starting structures were relaxed again at a k-point where that band lies 0.40 eV higher. None gave a settled structure with those electrons localised in the gap. A DX centre isn't ruled out.", "With the Fermi level at the valence-band top, the formation energy is 4.56 eV at a charge of −1, 8.58 eV at −2 and 12.90 eV at −3. By these runs those charges are never stable, and in a larger cell the defect may not keep them.", "With the Fermi level less than 2.62 eV above the valence-band top its energy is below zero, so it would form until it had pushed the Fermi level back.", "Only the nearest neighbours are listed, so longer bonds may be left out. HSE06 often makes so wide a gap too narrow, by a few tenths of an eV or, in the widest, by over 2 eV, so levels may lie further from one edge or both than is given, and one just inside the true gap may be missed. The edges' error also passes into the formation energies of charged states, and of those with a shallow or localised carrier."], "on_the_method": {"known_error": "Twenty donors' levels were 0.15 eV from measured ones on average, but the seven deeper than 0.1 eV were 0.4 off and the worst 1.4; formation energies were 0.5 eV off for Schottky and Frenkel pairs, nearly all in halides, and a like calculation of neutral oxygen vacancies was 0.8 eV off."}}, "run_times": {"this_property": ["Our DFT code, r²SCAN single point, 2 runs (12 atoms): 9 s (3×3×3 k-mesh) and 21 s (5×5×5 k-mesh) on 4 vCPUs (AMD EPYC).", "Our DFT code, r²SCAN single point with band energies (12 atoms, 3×3×3 k-mesh, bands at 77 k-points): 9 s on 16 vCPUs (AMD EPYC).", "Our DFT code, r²SCAN single point with band energies, 2 runs (12 atoms, 3×3×3 k-mesh): 11 s (bands at 17 k-points) and 13 s (bands at 18 k-points) on 4 vCPUs (AMD EPYC).", "Our DFT code, HSE06 single point with band energies, 2 runs (12 atoms, 3×3×3 k-mesh): 45 s (bands at 3 k-points) and 54 s (bands at 1 k-point) on 16 vCPUs (AMD EPYC).", "Our DFT code, r²SCAN single point with band energies (12 atoms, 4×4×4 k-mesh, bands at 4 k-points): 11 s on 4 vCPUs (AMD EPYC).", "Our DFT code, r²SCAN DFPT Γ-point phonons, permittivity and Born charges with their ground state (12 atoms, 3×3×3 k-mesh, further k-points of its own for the field's response): 36 s on 16 vCPUs (AMD EPYC).", "pydefect, finite-size charge corrections, 27 runs: 1 to 2 s each on 4 vCPUs, summing to 53 s.", "Its runs, timed or not, include those on the perfect crystal, and any on an element, but not those behind its hull of competing phases."]}}